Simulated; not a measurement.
{"formula": "Bi4ZnO9", "space_group": "P2/c", "property": "band gap under pressure", "method": {"name": "r²SCAN, from cells of slightly less and more volume with the shape and atoms relaxed, at 0 K", "program": "dft", "known_error": "In our tests of r²SCAN on nine mostly stiff crystals without moments, the gap's dE/d ln V was on average 1.0 eV from the measured one and its dE/dP 7 meV per GPa, though a soft crystal's error per GPa can be many times that."}, "notes": ["The slopes leave out spin–orbit coupling, which can change them.", "The remaining notes are on the crystal's structure and ground state.", "The gap of an oxide of Zn, Cd, In or tetravalent Sn in r²SCAN is often half the real one."], "structure": {"cell": {"a": 8.087, "b": 5.69, "c": 11.118, "beta": 128.01}, "sites": [["Bi", "4g", 0.2049, 0.1856, 0.0628], ["Bi", "4g", 0.3701, 0.283, 0.849], ["Zn", "2e", 0, 0.2103, 0.25], ["O", "2f", 0.5, 0.0515, 0.25], ["O", "4g", 0.1212, 0.1452, 0.612], ["O", "4g", 0.1686, 0.3785, 0.2038], ["O", "4g", 0.2407, 0.0016, 0.4136], ["O", "4g", 0.3097, 0.4537, -0.0009]], "relaxed_in": "r²SCAN", "starting_structure": "a calculated one from the Alexandria database"}, "values": {"gap_slope_with_pressure_meV_per_GPa": 28.0, "gap_slope_with_log_volume_eV": -2.35, "least_direct_gap_slope_with_log_volume_eV": -2.41, "hydrostatic_bulk_modulus_GPa": 84.1}, "ground_state": {"method": "r²SCAN", "program": "dft", "energy_above_hull_meV_per_atom": 64, "band_gap_eV": 1.65, "band_gap_with_spin_orbit_eV": 1.64, "magnetic_order": "none"}, "notes_on_the_results": {"notes": ["With 2% less and more volume (steps of 0.02 in ln V), and the shape and atoms relaxed, the pressure changes by +1.77 and −1.60 GPa, which is a bulk modulus of 84.1 GPa. Each 1% of volume changes a by 0.38%, b by 0.31% and c by 0.15%, and the angles too.", "The r²SCAN gap changes by +45 meV when squeezed and by −50 meV when stretched, so dE/d ln V is −2.35 eV and dE/dP is 28.0 meV per GPa.", "The least direct gap changes by +45 meV when squeezed and by −51 meV when stretched, so its dE/d ln V is −2.41 eV and its dE/dP is 28.7 meV per GPa."]}, "run_times": {"this_property": ["r²SCAN relaxation in a fixed cell, 7 runs (28 atoms, 100 k-points): from 33 s to 2.6 min (both of those: 7 steps) on 16 vCPUs, summing to 8.3 min.", "r²SCAN single point with band energies, 3 runs (28 atoms, 24 k-points): from 19 s (bands at 37 k-points) to 23 s (bands at 59 k-points) on 16 vCPUs, summing to 62 s.", "Together these used 2.5 vCPU-hours."]}}